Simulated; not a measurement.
{"property": "binding of a point defect to a dislocation", "host": "AlAs", "host_structure": "zinc-blende", "dislocation": "90° Shockley partial", "burgers_vector": "1/6⟨112⟩, 2.32 Å long", "line": "⟨110⟩", "glide_plane": "{111}", "core": "Al core", "form": "glide set, with the double-period reconstruction", "defect": "S in place of As", "series": ["Substitutes for As, and its vacancy, at the 90° Shockley partial (Al core; double period) in AlAs, by defect", "S in place of As at the dislocations of AlAs, by dislocation"], "definition": "The defect's energy in the perfect crystal less that at its best place found at the core, each over the same cell without it, so that a positive value means attraction. The defect is defined by the atoms added and removed, and may take any shape. The main value has the Fermi level at the middle of each method's own gap, and on each side the charge that HSE06 makes stable there, among those found. The cores' own bands keep their filling.", "cell": "A periodic cell of 576 atoms, 16.1 Å long along the line, has two straight dislocations of opposite sign, joined by a ribbon of intrinsic stacking fault. Each lies 20 Å from the nearest other, and the cell was strained to cancel its mean stress, except along the line. The two cores are chemically unlike, and can carry opposite charges, which shifts each one's electrostatic potential. One dislocation takes the defect.", "method": "Plane-wave PAW DFT in our DFT code, at 0 K, with no vibrations or spin–orbit coupling. Every run has a cutoff of 330 eV (the middle of its fade, and below the program's default for many elements), with our DFT code's larger frozen core for As, and Gaussian smearing of 0.01 eV. r²SCAN relaxed the structures, at its own lattice. The values in HSE06 and a dielectric-dependent r²SCAN hybrid (12.1% exact exchange, which is 1/ε∞ in r²SCAN) are single points on those. Each supercell's energy follows our DFT code's search for lower electronic states, magnetic ones included. The reference is a perfect supercell of 576 atoms with the same length along the line. Forces are under 0.02 eV/Å, at the k-point (¼, ¼, ¼). Charged cells have Kumagai and Oba's correction, with r²SCAN's static permittivity (a mean of 10.3), and the two cells are aligned by the potential at the atoms farthest from the cores. A charge counts only where our own test finds its carriers bound to the defect, and not spread through the cell or along a core. A carrier that only a hybrid's own relaxation would trap is missed.", "search": "At the core the learned potential PET-MAD made 64 relaxations, from unlike sites and from random leaps. At each charge of the main search another learned potential relaxed 44 starts. DFT relaxed 16 structures: the lowest of those and some sites picked for their strain or bonding, and at other charges its own lowest and some with a bond opened. The perfect crystal was searched likewise, with 3 in DFT.", "known_errors": "This kind of calculation missed its small check against measurements. In Si, r²SCAN binds neutral O 44% and neutral B 90% more strongly than measured, and neutral Au 53% more weakly, though measurements average over sites. A weaker check of sites, mostly against images of nitride alloys, passed with 9 of 10: in eight cases in GaN, AlN and diamond (four from one experiment) r²SCAN puts the solute on the observed side of the core, as its size alone would, and in GaN it picks the dislocation that gathers more Al, but not the one that gathers more Mg. Binding energies in other hosts, and the charge levels, are unchecked. In 15 repeats, a cell with 1.8 times the atoms changed r²SCAN's binding by 0.025 eV (3%) on average, and by up to 0.08 eV (20%) for a charged dopant in GaAs. In 5, a longer line changed it by 0.016 eV (1%) on average. In 29 random cases, two searches from different seeds, one twice as wide and neither with exchanges of atoms, gave main values within 0.05 eV in 25. For a vacancy and an interstitial in SiC they differed by 0.6 and 0.7 eV (19 and 66%). In 6 cases the energy at some charge differed by over 0.1 eV, so the other charges and the levels are less sure. On 67 bindings in 14 semiconductors, r²SCAN in VASP differed by 0.024 eV (2%) on average, and at most by 0.18 eV (43%), for Cu in InP. That leaves out five in which VASP ended in another spin state, and those in which it gave no value. In 58 tests of r²SCAN, PBEsol and RPBE on small cells, these settings gave forces within 0.5% of those at 600 eV with the default cores.", "doubts": ["A charged defect's binding here includes the electrostatic potential of a charged line, which depends on the distance to the other core, and in a real crystal on its screening."], "charge": {"at_the_core": 1, "in_the_perfect_crystal": 1}, "binding_energy_eV": {"r²SCAN": 0.68, "HSE06": 0.69, "dielectric-dependent r²SCAN hybrid": 0.7}, "agreement": "All find attraction. They span 0.02 eV, or 3% of their mean size.", "by_charge": {"+2": {"r²SCAN at the core": "4 Al at 2.40–2.48 Å, 1.0 μB, but not stable while the clean core is neutral, so the core itself may hold these carriers", "r²SCAN in the perfect crystal": "not calculated"}, "+1": {"r²SCAN at the core": "4 Al at 2.40–2.49 Å, 0.0 μB", "r²SCAN in the perfect crystal": "4 Al at 2.47 Å, 0.0 μB", "binding_eV": {"r²SCAN": 0.68, "HSE06": 0.69}}, "0": {"r²SCAN at the core": "changes the other dislocation's bonds, probably by passing carriers to it", "r²SCAN in the perfect crystal": "leaves electrons in a band"}, "−1": {"r²SCAN at the core": "changes the other dislocation's bonds, probably by passing carriers to it", "r²SCAN in the perfect crystal": "leaves electrons in a band"}}, "charge_levels": {"about": "Transitions between the charges that count, in eV above the perfect crystal's valence edge, so with no shallow, hydrogen-like ones. HSE06 has only the charges that r²SCAN makes stable in or near its gap, at the core or in the crystal. The core's are given only within the window in which the clean core stays neutral, as judged by the clean array's bands and by opening a bond to trap two carriers. Here it's narrowed by a deeper trap, which separate runs found by relaxing a guest's charged form without the guest.", "r²SCAN": {"crystal's_gap": 1.81, "in_the_perfect_crystal": "none found", "window": [0.81, 1.29], "at_the_core": "none found", "binding_eV_with_the_Fermi_level_at_the_window's_ends": [0.68, 0.68]}, "HSE06": {"crystal's_gap": 2.09, "in_the_perfect_crystal": "none found", "window": [0.97, 1.68], "at_the_core": "none found", "binding_eV_with_the_Fermi_level_at_the_window's_ends": [0.69, 0.69]}}, "by_place": {"about": "r²SCAN's binding at each unlike place that it relaxed, with the charge +1 there and in the perfect crystal.", "columns": ["x from the core's middle (Å)", "y", "the clean site's volume (% over the crystal's)", "nearest atoms", "binding (eV)"], "rows": [[-3.6, 3.1, -2.7, "4 Al at 2.40–2.49 Å", 0.68], [3.3, 3.1, -3.3, "4 Al at 2.38–2.47 Å", 0.67], [0.7, -0.4, 1.4, "4 Al at 2.40–2.62 Å", 0.63], [4.1, -0.4, -3.1, "4 Al at 2.40–2.49 Å", 0.63], [1.1, -3.6, 4.6, "4 Al at 2.43–2.69 Å", 0.0], [-10.6, -10.2, 0.1, "4 Al at 2.47–2.48 Å", -0.02, "between the dislocations"], [-2.7, -3.6, 8.1, "3 Al at 2.40–2.42 Å", -0.04]]}, "structures_in_r²SCAN": {"about": "Of the main states. Atoms are given in Å from the guest, with z along the line, and at the core y normal to {111}. The crystal's nearest neighbours are 2.46 Å apart. A Löwdin charge depends on its basis, and suits only a comparison of the two places.", "clean_core": {"period_ang": 8.03, "in_8.03_ang_of_line": {"rings_of_3_4_5_or_7_atoms": {"5": 4, "7": 8}, "atoms_without_their_four_usual_neighbours": {"Al bonded to 1 Al and 3 As": 4}}, "shortest_and_longest_bonds_ang": {"Al–As": [2.4, 2.6], "Al–Al": [2.57, 2.58]}, "least_and_greatest_bond_angle_deg": [92, 136]}, "at_the_core": {"ang_from_the_core's_middle": 4.7, "side": "the extra half-plane's (compressed)", "clean_site's_Voronoi_volume_percent_over_the_crystal's": -2.7, "clean_site's_neighbours": {"Al": 4}, "electron's_potential_energy_at_the_clean_site_over_the_far_atoms'_eV": 0.53, "nearest_atoms": "4 Al at 2.40–2.49 Å", "ang_off_its_site": 0.04, "host_atoms_that_moved_over_0.3_bonds": 0, "Lowdin_charge_e": -0.23, "moment_added_to_the_cell_muB": 0.0, "charge_correction_eV": 0.08, "atoms": ["S 0.00 0.00 0.00", "Al -1.09 0.70 2.02", "Al -1.08 0.71 -2.03", "Al 2.30 0.73 -0.06", "Al 0.49 -2.42 0.25", "As -0.56 -3.36 -1.82", "As -3.33 -0.18 -1.98", "As 2.25 3.16 -0.05", "As -1.15 3.14 1.99", "As 3.38 -0.09 1.93", "As -3.34 -0.18 1.99", "As -1.15 3.14 -2.01", "As 3.35 -0.14 -2.08", "Al 2.81 -2.42 1.38", "As 0.06 -0.18 3.98", "As 0.06 -0.18 -4.00", "As -0.83 -3.43 2.07", "Al -2.96 -2.64 -1.95"]}, "in_the_perfect_crystal": {"nearest_atoms": "4 Al at 2.47 Å", "ang_off_its_site": 0.0, "host_atoms_that_moved_over_0.3_bonds": 0, "Lowdin_charge_e": -0.24, "moment_added_to_the_cell_muB": 0.0, "charge_correction_eV": 0.08, "atoms": ["S 0.00 0.00 0.00", "Al 2.33 0.82 0.00", "Al 0.00 -2.47 0.00", "Al -1.16 0.82 2.02", "Al -1.16 0.82 -2.02", "As -1.15 3.27 -1.99", "As -3.46 -0.01 1.99", "As -1.15 3.27 1.99", "As 1.16 -3.25 -2.00", "As -3.46 -0.01 -1.99", "As 3.45 -0.01 2.00", "As 1.16 -3.25 2.01", "As 3.45 -0.01 -2.01", "As -2.31 -3.25 0.00", "As 2.30 3.27 0.00", "As 0.01 -0.01 -4.00", "As 0.01 -0.01 4.00"]}}, "run_times": ["r²SCAN relaxation of the host alone in the dipole's cell, with a search for lower electronic states, in our DFT code (576 atoms): 30 s on one H100.", "a search of a defect's sites and shapes, with the learned potential PET-MAD, 2 runs (576 atoms): 236 to 261 s each on 16 vCPUs (AMD EPYC).", "r²SCAN relaxation of the defect in the dipole's cell, with a search for lower electronic states, in our DFT code, 16 runs (576 atoms): 28 to 144 s each on one H100.", "relaxations with a learned potential, and not DFT, 7 runs (576 atoms): 2 to 9 s each on one shared H100.", "HSE06 single point of the defect in the dipole's cell, with a search for lower electronic states, in our DFT code, 2 runs (576 atoms): 50 to 51 s each on one H100.", "HSE06 single point of the host alone in the dipole's cell, with a search for lower electronic states, in our DFT code (576 atoms): 49 s on one H100.", "r²SCAN relaxation of carriers that the clean core traps, in the dipole's cell, with a search for lower electronic states, in our DFT code, 2 runs (576 atoms): 29 to 52 s each on one H100.", "HSE06 single point of carriers that the clean core traps, in the dipole's cell, with a search for lower electronic states, in our DFT code (576 atoms): 49 s on one H100.", "dielectric-dependent r²SCAN hybrid single point of the defect in the dipole's cell, with a search for lower electronic states, in our DFT code (576 atoms): 69 s on one H100.", "dielectric-dependent r²SCAN hybrid single point of the host alone in the dipole's cell, with a search for lower electronic states, in our DFT code (576 atoms): 77 s on one H100.", "r²SCAN relaxation of the host alone in the perfect supercell, with a search for lower electronic states, in our DFT code (576 atoms): 24 s on one H100.", "r²SCAN relaxation of the defect in the perfect supercell, with a search for lower electronic states, in our DFT code, 3 runs (576 atoms): 27 to 58 s each on one H100.", "HSE06 single point of the defect in the perfect supercell, with a search for lower electronic states, in our DFT code (576 atoms): 49 s on one H100.", "HSE06 single point of the host alone in the perfect supercell, with a search for lower electronic states, in our DFT code (576 atoms): 50 s on one H100.", "dielectric-dependent r²SCAN hybrid single point of the defect in the perfect supercell, with a search for lower electronic states, in our DFT code (576 atoms): 69 s on one H100.", "dielectric-dependent r²SCAN hybrid single point of the host alone in the perfect supercell, with a search for lower electronic states, in our DFT code (576 atoms): 72 s on one H100."]}